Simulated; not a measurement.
{"material": "amorphous Si₀.₈Ga₀.₂O₁.₉ on monolayer WS₂", "family": "amorphous insulators on monolayer channels", "design": {"channel": "WS2", "host": "Si", "guest": "Ga", "share": 0.2, "nitrogen": 0}, "what": "one periodic stack of amorphous Si₀.₈Ga₀.₂O₁.₉ and monolayer WS₂, with two interfaces", "formula": "Ga8W12H8O80S24Si32", "method": "A stack is periodic, with one perfect trigonal prismatic sheet of 12 formula units between the two faces of a film of the insulator. The film was melted and quenched alone by the learned potential PET-MAD, with every mass set to 25 u, and four hydrogens on each face, which extra anions balance (two H₂O in an oxide). Restraints kept it within 21 Å, the anions apart, and each hydrogen on an anion near its face. That potential, with D3's dispersion, laid the sheet on the film and set the stack's height. Then r²SCAN+rVV10 relaxed its atoms for up to about eight steps at Γ, and r²SCAN at one other k-point lined up the sheet and the film's middle by the potentials at their atoms. The insulator's edges are medians over 6 cells of the glass alone, which PET-MAD quenched and r²SCAN relaxed. They are from PBE0 with 1/ε∞ of exact exchange, in one snapshot of PET-MAD's zero-point and 300 K vibrations. The sheet is cut from the 2H crystal, as r²SCAN+rVV10 relaxes that. Its edges are the free sheet's in HSE06, each moved as spin–orbit coupling moves r²SCAN's. The code is our DFT code, but for the crystal, the spin–orbit shifts and the glass's ε∞, which are VASP's.", "check_against_measurements": {"summary": "This method failed its check, against 20 barriers for holes by photoemission on MoS₂ and WS₂ of one or more layers. A change of insulator was 1.31 eV off (root mean square), where 0.5 was allowed and predicting no change gives 1.28. The values were 1.0 eV off, and the worst, one each of TiO₂ and ZnO, 2.5 eV. Three changes of channel on silica were 0.95 eV off, against 0.57. Six conduction edges by internal photoemission were from 0.4 eV too low to 1.4 eV too high. These figures are from before hydrogen was tethered to the anions in the melt. The channel's gap, which the barrier for electrons subtracts, is unchecked, as are the density, the permittivity and the bonds.", "properties": {}}, "caveats": ["The barriers rest on the dipoles of the film's faces, which the potential and the assumed amount of hydrogen set, and the standard errors leave that out. The potential feels no long-range field, and nothing keeps a film unpolarised. So a stack's barriers are for the film's middle, between faces whose own can differ by 2 eV. An insulator that is grown on a sheet may meet it quite differently, and its screening of the sheet's gap isn't included.", "A stack has a gap if r²SCAN gives it over 0.3 eV at its one k-point. The others are averaged in, and the mean is unsound if they are the majority.", "By our own rule, a cell is partly crystallised if its cations' strongest Bragg peak is over half a perfect crystal's. Glassy ones have 0.15 to 0.4 of it, and some lie between.", "The hybrid's gaps of these glasses can miss those of real films by about 2 eV either way. Silica's is 9.9 eV against a measured 8.9 (Afanas'ev and Stesmans, 2000).", "The quick quench leaves defects in some films, such as molecules of water, or silicon with under four anions."], "against_photoemission": "This very pair wasn't compared. In the check's SiO₂ on monolayer WS₂, the barrier for holes is 0.97 eV above one group's measured value. In the check's SiO₂ on multilayer WS₂, the insulator's conduction edge over the channel's valence edge is 0.59 eV above one group's measured value, and the barrier for holes is 0.85 eV above one group's measured value. This design may miss by another amount.", "this_stack": {"electron_barrier_ev": 1.759, "hole_barrier_ev": 4.371, "r2scan_gap_at_one_k_point_ev": 2.491}, "mean_of_all_stacks": {"electron_barrier_ev": 1.771, "hole_barrier_ev": 4.358, "percent_with_a_gap": 93.75}, "partly_crystallised": false, "strongest_bragg_peak_of_the_cations": 0.256, "closest_pair_across_without_hydrogen": {"atoms": "S–O", "angstrom": 2.98}, "hydrogens_on_no_anion": 0, "oxygens_with_two_or_more_hydrogens": 2, "silicons_with_under_four_anions": 0, "quench_ps": 14.1, "structure_from_learned_potential": {"lattice_angstrom": [[10.97, 0.0, 0.0], [-5.485, 9.5, 0.0], [0.0, 0.0, 26.016]], "sites_fractional": [["W", 0.1822, 0.6757, 0.0652], ["S", 0.8479, 0.3425, 0.0068], ["S", 0.8499, 0.3433, 0.1267], ["W", 0.3489, 0.008, 0.0657], ["S", 0.0145, 0.6746, 0.0054], ["S", 0.0168, 0.677, 0.1257], ["W", 0.1817, 0.1753, 0.0653], ["S", 0.8485, 0.8423, 0.0055], ["S", 0.8491, 0.8424, 0.1253], ["W", 0.3486, 0.5092, 0.0652], ["S", 0.015, 0.1758, 0.0057], ["S", 0.0159, 0.1755, 0.1257], ["W", 0.5147, 0.8417, 0.0656], ["S", 0.1812, 0.5081, 0.0052], ["S", 0.1828, 0.5102, 0.1253], ["W", 0.5156, 0.3425, 0.0662], ["S", 0.1825, 0.0089, 0.0052], ["S", 0.1826, 0.0092, 0.1248], ["W", 0.6814, 0.6751, 0.0657], ["S", 0.3489, 0.3415, 0.0056], ["S", 0.3475, 0.3425, 0.1253], ["W", 0.8486, 0.0088, 0.0657], ["S", 0.5153, 0.6758, 0.0053], ["S", 0.5142, 0.6748, 0.1256], ["W", 0.683, 0.1758, 0.0671], ["S", 0.3488, 0.8428, 0.0054], ["S", 0.3478, 0.8418, 0.1256], ["W", 0.8483, 0.5093, 0.0664], ["S", 0.5179, 0.1756, 0.0076], ["S", 0.5141, 0.1751, 0.1264], ["W", 0.0153, 0.8417, 0.0652], ["S", 0.6815, 0.508, 0.0058], ["S", 0.6809, 0.5091, 0.1262], ["W", 0.0154, 0.3425, 0.066], ["S", 0.6822, 0.0101, 0.0061], ["S", 0.6819, 0.0078, 0.1262], ["Si", 0.2004, 0.7941, 0.6913], ["Si", 0.6583, 0.2785, 0.6892], ["Si", 0.4065, 0.3992, 0.5412], ["O", 0.8725, 0.7303, 0.4206], ["Si", 0.0256, 0.9355, 0.7254], ["Ga", 0.5463, 0.7847, 0.4423], ["O", 0.1027, 0.3825, 0.2409], ["O", 0.7007, 0.4731, 0.4496], ["O", 0.1885, 0.1157, 0.4936], ["O", 0.939, 0.1447, 0.6524], ["O", 0.9724, 0.7268, 0.3306], ["O", 0.4496, 0.9044, 0.5622], ["O", 0.3696, 0.7364, 0.423], ["O", 0.1652, 0.7294, 0.8153], ["O", 0.0613, 0.9658, 0.3819], ["O", 0.7362, 0.6579, 0.6201], ["Si", 0.233, 0.1002, 0.5518], ["O", 0.4592, 0.7882, 0.8136], ["O", 0.1791, 0.6867, 0.5751], ["Si", 0.0484, 0.1077, 0.3816], ["O", 0.7981, 0.6954, 0.5159], ["O", 0.6214, 0.9306, 0.6504], ["O", 0.6148, 0.4762, 0.8103], ["Si", 0.9355, 0.5728, 0.3123], ["Si", 0.7407, 0.637, 0.4575], ["O", 0.2104, 0.3236, 0.6632], ["O", 0.1236, 0.0833, 0.6972], ["O", 0.722, 0.0494, 0.362], ["Si", 0.6161, 0.3285, 0.8015], ["O", 0.2984, 0.6992, 0.8932], ["O", 0.8637, 0.2303, 0.9003], ["O", 0.6516, 0.9384, 0.7447], ["O", 0.3784, 0.9556, 0.8531], ["O", 0.0455, 0.9448, 0.2347], ["Ga", 0.2159, 0.5611, 0.281], ["O", 0.4205, 0.5198, 0.8887], ["Ga", 0.1761, 0.2992, 0.2892], ["O", 0.3572, 0.3896, 0.4823], ["Si", 0.3244, 0.7908, 0.8414], ["Si", 0.293, 0.8586, 0.5805], ["O", 0.527, 0.9805, 0.2925], ["Ga", 0.3758, 0.1568, 0.2726], ["Si", 0.3244, 0.4673, 0.6358], ["Si", 0.7791, 0.0924, 0.4218], ["O", 0.3868, 0.9807, 0.4164], ["Si", 0.7127, 0.3658, 0.2858], ["O", 0.089, 0.6349, 0.6709], ["O", 0.4789, 0.5182, 0.658], ["O", 0.4429, 0.1938, 0.9048], ["O", 0.8709, 0.8763, 0.7006], ["O", 0.7792, 0.1438, 0.5775], ["Si", 0.0133, 0.8022, 0.3877], ["O", 0.1931, 0.2351, 0.4056], ["O", 0.331, 0.1186, 0.34], ["Si", 0.8786, 0.2475, 0.6219], ["O", 0.9237, 0.0876, 0.4206], ["O", 0.9733, 0.0553, 0.8703], ["O", 0.0124, 0.4053, 0.6079], ["Si", 0.8689, 0.3421, 0.8543], ["O", 0.6615, 0.8107, 0.5599], ["O", 0.6336, 0.3916, 0.6567], ["O", 0.7867, 0.4467, 0.3452], ["O", 0.011, 0.959, 0.7858], ["O", 0.6809, 0.7435, 0.7998], ["O", 0.2473, 0.2057, 0.2468], ["O", 0.6935, 0.3385, 0.748], ["Si", 0.6263, 0.859, 0.8013], ["O", 0.7952, 0.275, 0.6674], ["Si", 0.0478, 0.9687, 0.846], ["O", 0.1306, 0.7693, 0.4135], ["O", 0.3158, 0.7312, 0.2482], ["O", 0.3017, 0.4742, 0.3095], ["O", 0.2385, 0.9564, 0.5532], ["O", 0.8393, 0.5085, 0.2589], ["O", 0.0082, 0.8094, 0.8669], ["O", 0.2923, 0.8158, 0.3364], ["Si", 0.1314, 0.5706, 0.6218], ["O", 0.2864, 0.8907, 0.6417], ["Si", 0.3724, 0.0996, 0.8537], ["O", 0.0354, 0.1566, 0.3248], ["O", 0.6627, 0.9675, 0.4579], ["O", 0.5865, 0.1896, 0.3672], ["Si", 0.3588, 0.8734, 0.2796], ["O", 0.7444, 0.2349, 0.2874], ["Si", 0.6371, 0.5411, 0.6626], ["O", 0.7212, 0.9836, 0.8421], ["Si", 0.8722, 0.1216, 0.8564], ["O", 0.2137, 0.0702, 0.8547], ["O", 0.1244, 0.1039, 0.5951], ["O", 0.5274, 0.1218, 0.691], ["Ga", 0.631, 0.9553, 0.5778], ["O", 0.3843, 0.2463, 0.5603], ["O", 0.6918, 0.6009, 0.7197], ["Ga", 0.7352, 0.3579, 0.4122], ["O", 0.5551, 0.3122, 0.2692], ["O", 0.9154, 0.2529, 0.8134], ["Si", 0.2873, 0.2408, 0.453], ["O", 0.3341, 0.8209, 0.7266], ["Si", 0.4198, 0.1242, 0.3885], ["O", 0.2765, 0.5819, 0.6437], ["O", 0.7068, 0.3059, 0.8463], ["O", 0.4212, 0.227, 0.4325], ["O", 0.3149, 0.9758, 0.2494], ["O", 0.611, 0.6649, 0.4435], ["O", 0.3048, 0.4338, 0.5751], ["Si", 0.6451, 0.1057, 0.3257], ["O", 0.8795, 0.6516, 0.7923], ["Si", 0.1034, 0.163, 0.6494], ["O", 0.956, 0.5155, 0.8581], ["Si", 0.003, 0.675, 0.8337], ["O", 0.4578, 0.1959, 0.8042], ["O", 0.0611, 0.5432, 0.3158], ["Ga", 0.7741, 0.9617, 0.6878], ["O", 0.0987, 0.8417, 0.7188], ["Si", 0.6919, 0.682, 0.562], ["Ga", 0.5033, 0.9482, 0.6998], ["Si", 0.2939, 0.8177, 0.3986], ["O", 0.561, 0.5253, 0.5497], ["Si", 0.7204, 0.6244, 0.7802], ["O", 0.8018, 0.2479, 0.4347], ["H", 0.0028, 0.3478, 0.2433], ["H", 0.1135, 0.9125, 0.2359], ["H", 0.1628, 0.1134, 0.2375], ["H", 0.9872, 0.9015, 0.2049], ["H", 0.3426, 0.6411, 0.8943], ["H", 0.4733, 0.5097, 0.8609], ["H", 0.4003, 0.4431, 0.9118], ["H", 0.5407, 0.2235, 0.9103]]}, "structure_after_r2scan": {"lattice_angstrom": [[10.97, 0.0, 0.0], [-5.485, 9.5, 0.0], [0.0, 0.0, 26.016]], "sites_fractional": [["W", 0.2206, 0.7019, 0.0693], ["S", 0.887, 0.369, 0.01], ["S", 0.8879, 0.3689, 0.1306], ["W", 0.3869, 0.0346, 0.0693], ["S", 0.0531, 0.7008, 0.0091], ["S", 0.0545, 0.7025, 0.13], ["W", 0.2198, 0.2012, 0.0691], ["S", 0.8865, 0.8679, 0.0088], ["S", 0.8857, 0.8674, 0.1288], ["W", 0.3867, 0.5351, 0.0693], ["S", 0.0534, 0.2022, 0.0088], ["S", 0.0535, 0.2007, 0.1297], ["W", 0.5533, 0.8682, 0.0694], ["S", 0.2196, 0.5346, 0.0091], ["S", 0.2209, 0.5358, 0.1297], ["W", 0.5538, 0.3686, 0.0698], ["S", 0.2201, 0.0344, 0.0087], ["S", 0.2204, 0.0351, 0.1292], ["W", 0.7191, 0.7006, 0.069], ["S", 0.3872, 0.3682, 0.0092], ["S", 0.3861, 0.3681, 0.1296], ["W", 0.8869, 0.0352, 0.0691], ["S", 0.553, 0.7018, 0.0088], ["S", 0.553, 0.7013, 0.1297], ["W", 0.7213, 0.2017, 0.0703], ["S", 0.387, 0.8686, 0.0088], ["S", 0.387, 0.8685, 0.1297], ["W", 0.8869, 0.5353, 0.0701], ["S", 0.5563, 0.2022, 0.0104], ["S", 0.5529, 0.2012, 0.1303], ["W", 0.0538, 0.8681, 0.0691], ["S", 0.7204, 0.5342, 0.0091], ["S", 0.7196, 0.5353, 0.1301], ["W", 0.0539, 0.3684, 0.0698], ["S", 0.7199, 0.0355, 0.0092], ["S", 0.7204, 0.0339, 0.13], ["Si", 0.19, 0.7875, 0.6903], ["Si", 0.6481, 0.2717, 0.6893], ["Si", 0.3962, 0.3928, 0.5389], ["O", 0.8621, 0.7211, 0.4187], ["Si", 0.0156, 0.9298, 0.7245], ["Ga", 0.5353, 0.776, 0.4406], ["O", 0.0922, 0.374, 0.2384], ["O", 0.691, 0.4647, 0.4482], ["O", 0.1789, 0.1079, 0.4918], ["O", 0.9295, 0.1387, 0.6514], ["O", 0.9604, 0.7167, 0.3288], ["O", 0.4395, 0.8958, 0.5611], ["O", 0.3593, 0.7286, 0.4212], ["O", 0.1544, 0.7268, 0.8141], ["O", 0.0505, 0.9571, 0.38], ["O", 0.7266, 0.6489, 0.6184], ["Si", 0.2227, 0.0934, 0.5503], ["O", 0.4478, 0.7822, 0.8131], ["O", 0.1685, 0.6798, 0.5739], ["Si", 0.0376, 0.099, 0.3793], ["O", 0.7884, 0.6879, 0.5143], ["O", 0.6102, 0.9215, 0.6499], ["O", 0.6049, 0.4725, 0.8096], ["Si", 0.9251, 0.5632, 0.3105], ["Si", 0.7308, 0.6289, 0.4559], ["O", 0.2018, 0.3167, 0.6604], ["O", 0.1137, 0.0774, 0.6959], ["O", 0.7115, 0.0403, 0.3601], ["Si", 0.605, 0.3239, 0.802], ["O", 0.284, 0.6957, 0.8928], ["O", 0.8531, 0.2261, 0.8996], ["O", 0.6405, 0.9332, 0.7445], ["O", 0.3695, 0.9515, 0.8515], ["O", 0.0406, 0.9324, 0.239], ["Ga", 0.2046, 0.5511, 0.2784], ["O", 0.4028, 0.5203, 0.8888], ["Ga", 0.1636, 0.289, 0.2865], ["O", 0.3467, 0.3812, 0.4801], ["Si", 0.3131, 0.7862, 0.8408], ["Si", 0.2831, 0.8514, 0.5794], ["O", 0.5172, 0.9702, 0.2911], ["Ga", 0.3654, 0.1483, 0.2704], ["Si", 0.3151, 0.4615, 0.6335], ["Si", 0.7688, 0.0835, 0.4197], ["O", 0.3763, 0.9722, 0.4144], ["Si", 0.7024, 0.3566, 0.2839], ["O", 0.0787, 0.6282, 0.6698], ["O", 0.4696, 0.5119, 0.6557], ["O", 0.4277, 0.1806, 0.9076], ["O", 0.8607, 0.871, 0.6996], ["O", 0.7669, 0.1358, 0.5778], ["Si", 0.0024, 0.7935, 0.3854], ["O", 0.1825, 0.2262, 0.4035], ["O", 0.3207, 0.11, 0.3379], ["Si", 0.8679, 0.2408, 0.6216], ["O", 0.9134, 0.0788, 0.4187], ["O", 0.9612, 0.05, 0.8687], ["O", 0.0013, 0.3986, 0.6072], ["Si", 0.8585, 0.3377, 0.8537], ["O", 0.6511, 0.8024, 0.5589], ["O", 0.6234, 0.3845, 0.6565], ["O", 0.7768, 0.4366, 0.3436], ["O", 0.0019, 0.9538, 0.7847], ["O", 0.6715, 0.7399, 0.7989], ["O", 0.2348, 0.1947, 0.2453], ["O", 0.6803, 0.3302, 0.7481], ["Si", 0.615, 0.8538, 0.8013], ["O", 0.7859, 0.2685, 0.6677], ["Si", 0.0366, 0.9635, 0.8453], ["O", 0.12, 0.7614, 0.4115], ["O", 0.3058, 0.7218, 0.2465], ["O", 0.2886, 0.4634, 0.3079], ["O", 0.2296, 0.9504, 0.5523], ["O", 0.829, 0.4992, 0.2573], ["O", 0.9951, 0.8037, 0.8659], ["O", 0.2815, 0.8079, 0.3344], ["Si", 0.1207, 0.5638, 0.6207], ["O", 0.2771, 0.8831, 0.6406], ["Si", 0.3612, 0.094, 0.8549], ["O", 0.0229, 0.148, 0.3228], ["O", 0.6523, 0.9586, 0.456], ["O", 0.5764, 0.1806, 0.3653], ["Si", 0.3492, 0.8643, 0.2777], ["O", 0.7339, 0.2257, 0.2853], ["Si", 0.6276, 0.5345, 0.6617], ["O", 0.7094, 0.9793, 0.8418], ["Si", 0.8608, 0.1173, 0.8559], ["O", 0.2021, 0.0641, 0.8545], ["O", 0.113, 0.0956, 0.5934], ["O", 0.5179, 0.1142, 0.6899], ["Ga", 0.6205, 0.9465, 0.5773], ["O", 0.3728, 0.2403, 0.559], ["O", 0.6803, 0.5961, 0.7187], ["Ga", 0.7234, 0.3485, 0.4104], ["O", 0.5446, 0.3034, 0.268], ["O", 0.9026, 0.2472, 0.8124], ["Si", 0.2771, 0.2321, 0.4507], ["O", 0.323, 0.8129, 0.7256], ["Si", 0.4096, 0.1154, 0.3862], ["O", 0.2661, 0.575, 0.6423], ["O", 0.6968, 0.3024, 0.8464], ["O", 0.4108, 0.2179, 0.4306], ["O", 0.3067, 0.9677, 0.2478], ["O", 0.6012, 0.6573, 0.4423], ["O", 0.2964, 0.4308, 0.5725], ["Si", 0.6348, 0.0967, 0.3237], ["O", 0.8693, 0.6469, 0.7908], ["Si", 0.0931, 0.1559, 0.6478], ["O", 0.9461, 0.5111, 0.8569], ["Si", 0.992, 0.6705, 0.8329], ["O", 0.446, 0.1939, 0.806], ["O", 0.051, 0.5343, 0.3139], ["Ga", 0.7626, 0.9553, 0.6879], ["O", 0.0885, 0.836, 0.7171], ["Si", 0.6823, 0.6739, 0.5604], ["Ga", 0.4926, 0.9406, 0.6994], ["Si", 0.2829, 0.8092, 0.3965], ["O", 0.5515, 0.5175, 0.5474], ["Si", 0.7099, 0.6198, 0.7794], ["O", 0.7907, 0.2387, 0.4327], ["H", 0.9918, 0.3377, 0.2379], ["H", 0.1107, 0.9028, 0.2368], ["H", 0.1508, 0.0997, 0.2375], ["H", 0.9737, 0.8856, 0.2116], ["H", 0.3271, 0.6367, 0.8949], ["H", 0.4553, 0.5078, 0.8615], ["H", 0.3892, 0.4503, 0.9142], ["H", 0.522, 0.2033, 0.9164]]}, "definitions": "The barrier for holes is the channel's valence edge less the insulator's, and that for electrons is the insulator's conduction edge less the channel's. By our own rule, the glass's valence edge passes over one filled level for every 20 anions, which in oxides usually puts it 0.2 to 0.7 eV under the highest, and with nitrogen can put it further. Its conduction edge passes over up to as many empty levels that are spread over fewer than ten atoms.", "run_times": ["r²SCAN and HSE06 on the channel in our DFT code, 2 runs (3 to 12 atoms): 22 to 28 s each on 16 vCPUs (AMD EPYC, Intel Xeon).", "melt, quench and vibrations of the glass with PET-MAD, 6 runs (116 atoms): 928 to 2,333 s each on 4 vCPUs (AMD EPYC, Intel Xeon).", "r²SCAN relaxation of the glass in our DFT code, 6 runs (116 atoms): 116 to 770 s each on 16 vCPUs (AMD EPYC, Intel Xeon).", "levels of the glass in our DFT code, once with HSE06 and twice with dielectric-dependent PBE0, 6 runs (116 atoms): 387 to 1,150 s each on 16 vCPUs (AMD EPYC, Intel Xeon).", "melt and quench of the film with PET-MAD, 16 runs (128 atoms): 1,965 to 2,548 s each on 4 vCPUs (AMD EPYC).", "relaxation of the sheet on the film with PET-MAD and D3, 16 runs (164 atoms): 379 to 715 s each on 4 vCPUs (AMD EPYC).", "r²SCAN+rVV10 relaxation of the stack in our DFT code, 16 runs (164 atoms): 47 to 336 s each on 16 vCPUs (AMD EPYC, Intel Xeon)."]}